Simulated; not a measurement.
{"formula": "PtBe", "space_group": "Pm-3m", "property": "orbital make-up of the electronic states", "method": {"name": "r²SCAN, with Löwdin's projections of the states", "program": "our DFT code", "known_error": "In our tests on 61 crystals, our DFT code and VASP agreed within 0.05 eV on a centre and 1 point on a share nine times in ten, but another choice of orbitals often changes a share by 10 to 60% of itself, and typically moves a centre by 0.1 eV, or by 0.3 for an early metal's d and 0.7 for a metal's p."}, "notes": ["Our DFT code projects the states on free atoms' orbitals, made orthogonal by Löwdin's method, and our own script averages over energy, so counts and shares are approximate.", "A shell's centre is the mean energy of the middle 80% of its filled states, over all its element's atoms, and its marks are the means around their 10% and 90% points. Its count includes its share of the bonds, so a formally empty shell has one too.", "Energies are from the Fermi level, and states are counted down to −12 eV. A shell may have gaps between its marks, so its centre is a mean and needn't be a level. Weight in a distant band can pull a mark far out, and the centre too.", "Densities of states are of both spins, and are converged to about 5%, except beside narrow peaks and in dips. Those at the Fermi level are averaged over about 0.1 eV, so beside a steep edge they take in its tail.", "The rest of the states lies in shells that aren't named, such as most elements' outer s, or in no orbital, as between the atoms. Most metals' empty p shells aren't projected on, so their neighbours' counts and shares take in part of that weight.", "These states are calculated without spin–orbit coupling, which would split Pt 5d."], "values": {"filled_shells": {"Pt 5d": {"electrons_per_atom": 8.9, "centre_eV": -4.84, "lower_mark_eV": -7.3, "upper_mark_eV": -2.6}}, "states_at_the_fermi_level_per_eV_per_atom": 0.41, "mean_states_per_eV_per_atom_in_ranges_from_the_fermi_level": {"−1.5 to 0 eV": 0.15, "−0.3 to 0 eV": 0.21, "0 to 0.3 eV": 0.5, "0 to 1.5 eV": 0.34}, "shares_at_the_fermi_level_percent": {"Pt 5d": 62, "the rest": 38}, "states_at_the_fermi_level_per_eV_per_atom_of_its_element": {"Pt 5d": 0.5}}, "structure": {"cell": {"a": 2.83}, "sites": [["Pt", "1a", 0, 0, 0], ["Be", "1b", 0.5, 0.5, 0.5]], "relaxed_in": "r²SCAN", "starting_structure": "a calculated one, made by putting other elements into a structure from the Materials Project or the Crystallography Open Database and relaxing it with the learned potential PET-OMat"}, "ground_state": {"method": "r²SCAN", "program": "our DFT code", "energy_above_hull_meV_per_atom": 0, "magnetic_order": "none"}, "notes_on_the_results": {"notes": ["Within 1.5 eV of the Fermi level the density of states, per eV and atom and averaged over about 0.1 eV, is highest (0.52) at +0.10 eV. It stays above half of that from −0.08 to +1.33 eV. Within 1.5 eV of the Fermi level it is lowest (0.10) at −0.75 eV."]}, "run_times": {"this_property": ["Our DFT code, r²SCAN single point with density of states (2 atoms, 13×13×13 k-mesh, 23×23×23 k-mesh for the density of states): 6 s on 4 vCPUs (Intel Xeon)."]}}